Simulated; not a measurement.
{"formula": "K2ZnSn2Se6", "space_group": "P4/ncc", "property": "relaxed structure and ground state", "method": {"name": "revPBE+D3", "program": "dft", "in_general": "The crystal is relaxed with density functional theory in a plane-wave PAW code, using revPBE+D3, with spin. That is revPBE, a GGA functional, with the D3(BJ) correction for dispersion forces. DFT starts from a learned potential's guess (PET-MAD or PET-OMat) where that lies near the starting structure, and from the starting structure too where the guess goes far. A few collinear magnetic orders are tried wherever a moment survives, and the relaxation keeps the starting symmetry unless such an order lowers it. All this is at 0 K, for perfectly ordered crystals, without zero-point energy, spin–orbit coupling or a Hubbard U."}, "structure": {"origin_choice": 2, "cell": {"a": 8.062, "c": 19.457}, "sites": [["K", "4c", 0.25, 0.25, 0.027], ["K", "4c", 0.25, 0.25, 0.3231], ["Zn", "4b", 0.75, 0.25, 0], ["Sn", "8e", 0.75, 0.25, 0.161], ["Se", "8f", 0.0797, 0.9203, 0.25], ["Se", "16g", 0.065, 0.5883, 0.0805]], "relaxed_in": "revPBE+D3", "starting_structure": "a measured one from the Crystallography Open Database", "before_relaxation": {"space_group": "P4/ncc", "origin_choice": 2, "cell": {"a": 8.151, "c": 19.57}, "sites": [["K", "4c", 0.25, 0.25, 0.0252], ["K", "4c", 0.25, 0.25, 0.3234], ["Zn", "4b", 0.75, 0.25, 0], ["Sn", "8e", 0.75, 0.25, 0.1617], ["Se", "8f", 0.0853, 0.9147, 0.25], ["Se", "16g", 0.0711, 0.5924, 0.0815]]}}, "values": {"volume_Å3_per_atom": 28.74, "density_g_per_cm3": 4.49, "formation_energy_eV_per_atom": -0.698, "band_gap_eV": 1.5, "least_direct_gap_eV": 1.57, "magnetic_order": "none"}, "measured": ["Measured at an unlisted temperature: a = 8.151 Å and c = 19.570 Å (Zhou et al., Dalton Transactions, 2016; COD 7038846). The relaxed volume is 2.7% smaller. In the measured cell, the relaxed fractional coordinates put every atom within 0.07 Å of its measured place."], "notes_on_the_results": {"notes": ["Relaxed K₂ZnSn₂Se₆: space group P4/ncc, 44 atoms in the primitive cell, 28.74 Å³ per atom, 4.49 g/cm³", "Neighbours: K1 has 8 Se (4 at 3.28 and 4 at 3.54 Å). K2 has 8 Se (4 at 3.31 and 4 at 3.42 Å). Zn has 4 Se at 2.52 Å [ZnSe₄ tetrahedron, angles 103 to 113°]. Sn has 4 Se (2 at 2.53 and 2 at 2.60 Å) [SnSe₄ tetrahedron, angles 97 to 117°]. Se1 has 2 Sn at 2.60 Å (83° apart) and 2 K at 3.31 Å. Se2 has 1 Zn at 2.52 Å, 1 Sn at 2.53 Å (Zn–Se–Sn 77°) and 3 K (1 at 3.28, 1 at 3.42 and 1 at 3.54 Å). The shortest Zn–Sn distance is 3.13 Å, Sn–Sn 3.46 Å and K–K 3.97 Å.", "Formation energy: −0.698 eV per atom, from bcc K (space group Im-3m), hcp Zn (space group P6_3/mmc), white Sn (space group I4_1/amd; revPBE+D3 puts this form 96 meV per atom lower than grey Sn) and trigonal Se (space group P3_121).", "Magnetism: no moments survive from a start with parallel spins.", "Band gap (revPBE+D3): 1.50 eV, indirect, from a point near k = (0.22, 0.22, 0) to Γ. At their nearest, the two edges' k-points lie 0.25 Å⁻¹ apart. The least direct gap is 1.57 eV, at Γ. Here k is in the reciprocal axes of the conventional cell."]}, "run_times": {"this_calculation": ["The learned potential PET-MAD, first guess at the structure, which DFT may not use (44 atoms): 12 s on 4 vCPUs (Intel Xeon).", "revPBE+D3 single point, 2 runs (44 atoms): 38 s (32 k-points) and 72 s (8 k-points, spin-polarised) on 4 vCPUs (AMD EPYC).", "revPBE+D3 relaxation (44 atoms, 8 k-points, 6 steps): 28 s on 16 vCPUs (Intel Xeon).", "revPBE+D3 single point with band energies, 2 runs (44 atoms, 8 k-points): 36 s (bands at 47 k-points) and 65 s (bands at 34 k-points) on 16 vCPUs (AMD EPYC).", "s-dftd3, D3 dispersion energies at several volumes (44 atoms): 1 s on 4 vCPUs (AMD EPYC).", "Together these used 43 vCPU-minutes."]}}